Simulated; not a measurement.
{"formula": "Sr2Pd5As3", "space_group": "Ibam", "property": "orbital make-up of the electronic states", "method": {"name": "r²SCAN, with Löwdin's projections of the states", "program": "our DFT code", "known_error": "In our tests on 61 crystals, our DFT code and VASP agreed within 0.05 eV on a centre and 1 point on a share nine times in ten, but another choice of orbitals often changes a share by 10 to 60% of itself, and typically moves a centre by 0.1 eV, or by 0.3 for an early metal's d and 0.7 for a metal's p."}, "notes": ["Our DFT code projects the states on free atoms' orbitals, made orthogonal by Löwdin's method, and our own script averages over energy, so counts and shares are approximate.", "A shell's centre is the mean energy of the middle 80% of its filled states, over all its element's atoms, and its marks are the means around their 10% and 90% points. Its count includes its share of the bonds, so a formally empty shell has one too.", "Energies are from the Fermi level, and states are counted down to −12 eV, or −17 for As 4s and As 4p. A shell may have gaps between its marks, so its centre is a mean and needn't be a level. Weight in a distant band can pull a mark far out, and the centre too.", "Densities of states are of both spins, and are converged to about 5%, except beside narrow peaks and in dips. Those at the Fermi level are averaged over about 0.1 eV, so beside a steep edge they take in its tail.", "The rest of the states lies in shells that aren't named, such as most elements' outer s, or in no orbital, as between the atoms. Most metals' empty p shells aren't projected on, so their neighbours' counts and shares take in part of that weight.", "The empty d shell of Sr is projected on for the shares, and not for the counts.", "The d shell of Sr is wide enough to take in part of the neighbours' states, so its weight at the Fermi level can be too high."], "structure": {"cell": {"a": 9.996, "b": 12.527, "c": 6.389}, "sites": [["Sr", "8j", 0.2449, 0.3728, 0], ["Pd", "4a", 0, 0, 0.25], ["Pd", "8g", 0, 0.2262, 0.25], ["Pd", "8j", 0.1191, 0.6179, 0], ["As", "4b", 0.5, 0, 0.25], ["As", "8j", 0.1339, 0.1222, 0]], "relaxed_in": "r²SCAN", "starting_structure": "a calculated one from the Alexandria database"}, "values": {"filled_shells": {"Pd 4d": {"electrons_per_atom": 9.4, "centre_eV": -3.11, "lower_mark_eV": -4.9, "upper_mark_eV": -1.4}, "As 4s": {"electrons_per_atom": 1.7, "centre_eV": -11.48, "lower_mark_eV": -12.2, "upper_mark_eV": -5.1}, "As 4p": {"electrons_per_atom": 3.8, "centre_eV": -3.71, "lower_mark_eV": -5.6, "upper_mark_eV": -0.5}}, "states_at_the_fermi_level_per_eV_per_atom": 0.58, "mean_states_per_eV_per_atom_in_ranges_from_the_fermi_level": {"−1.5 to 0 eV": 0.58, "−0.3 to 0 eV": 0.53, "0 to 0.3 eV": 0.51, "0 to 1.5 eV": 0.37}, "shares_at_the_fermi_level_percent": {"Pd 4d": 39, "As 4p": 36, "Sr 4d": 14, "As 4s": 2, "the rest": 8}, "states_at_the_fermi_level_per_eV_per_atom_of_its_element": {"Sr 4d": 0.41, "Pd 4d": 0.46, "As 4s": 0.041, "As 4p": 0.69}}, "ground_state": {"method": "r²SCAN", "program": "our DFT code", "energy_above_hull_meV_per_atom": 50, "magnetic_order": "none"}, "notes_on_the_results": {"notes": ["Within 1.5 eV of the Fermi level the density of states, per eV and atom and averaged over about 0.1 eV, is highest (0.74) at −0.85 eV. Within 1.5 eV of the Fermi level it is lowest (0.28) at +1.30 eV."]}, "run_times": {"this_property": ["Our DFT code, r²SCAN single point with density of states, 2 runs (20 atoms, 7×7×7 k-mesh, 12×12×12 k-mesh for the density of states): 4.1 to 6.2 min each on 16 vCPUs (Intel Xeon).", "Of these, the runs added for the analysis of the shells (methods run: r²SCAN) used 66 vCPU-minutes.", "Of these, the runs added for the analysis of the Fermi level (methods run: r²SCAN) used 99 vCPU-minutes.", "A calculation may also rest on runs that weren't added for it."]}}